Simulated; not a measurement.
{"material": "amorphous SiO₂/largely crystalline HfO₂ with an oxide layer of 50% Ce and 50% Ti", "family": "dipole layers between amorphous silica and largely crystalline hafnia", "design": {"dopant": "Ti", "codopant": "Ce", "share": 50}, "added_cations_1e14_per_cm2": {"Ce": 3.63, "Ti": 3.63}, "method": "Learned potentials made this structure. NEP89 quenched the two films, and PET-MAD relaxed them, and then, with every mass set to 25 u, melted the middle of the stack at 5000 K, held it at 3200 K for 4.5 ps, cooled it to 1400 K in 9 ps and then to 100 K, and relaxed it. r²SCAN at 500 eV (PAW, Γ point, dipole correction) then relaxed it for up to 12 steps, towards 0.12 eV/Å. Atoms tagged 0 stayed where the potentials put them, and those tagged 2 moved as one body. The undoped stacks' and crystalline oxides' values were calculated beforehand in the DFT code, with the same PAW files. A threshold shift is the vacuum step of a blank, which is the same stack with a layer of HfO₂, less this stack's.", "check_against_measurements": "This method missed its check: for six elements, differences between mean shifts were 0.32 V off, where 0.25 was allowed and predicting no change gives 0.44. That supports a large change's direction, and not its size. The other quantities are unchecked. No measured shift was compared for Ce. Measured with Ti alone, in other stacks: about +0.25 V for 1 nm of its oxide (Maeng et al., Applied Physics Letters 96, 082905, 2010).", "limits": "There is no silicon channel, gate metal or fixed charge, and the layer was put at the interface by hand. The potentials have no explicit long-range electrostatics. PET-MAD's energies favour large dipoles more than r²SCAN's do, so it probably exaggerates differences between layers. The slab's free faces can set its gap. The melt's height is fixed by an assumed volume for each oxide, which the added thickness mostly repeats.", "note": "This is one small glass. Its step scatters from glass to glass by 0.6 to 1.2 V, depending on the layer, so only the mean of many is a prediction. A state's shares are as the DFT code divides it among the atoms, and another division would give other shares.", "zero_of_the_shifts": "The blank only adds HfO₂ to HfO₂, which should shift nothing, yet its vacuum step lies 0.26 ± 0.05 V from that of the stack with no layer, for an unknown cause. So the zero of these shifts is unsure by about that much, and those from the blank were mostly more negative than the measured ones.", "threshold_shift_of_all_cells_V": {"mean": -0.348, "standard_error": 0.055, "cells": 124, "mean_from_the_stack_with_no_layer": -0.085}, "r2SCAN": {"vacuum_step_hafnia_less_silica_eV": -1.526, "slab_gap_eV": 1.401, "highest_filled_state_shares": {"Si": 0.0, "O": 0.64, "Hf": 0.01, "Ce": 0.34, "Ti": 0.0}, "lowest_empty_state_shares": {"Si": 0.0, "O": 0.04, "Hf": 0.0, "Ce": 0.95, "Ti": 0.01}, "threshold_shift_V": 0.13, "largest_force_left_eV_per_angstrom": 0.105, "dopants": {"Ce": {"effective_coordination_number": 3.98, "oxygen_bond_angstrom": 2.117, "share_of_its_oxygens_on_Si": 0.56, "share_of_its_oxygens_on_Hf": 0.19}, "Ti": {"effective_coordination_number": 4.12, "oxygen_bond_angstrom": 1.873, "share_of_its_oxygens_on_Si": 0.61, "share_of_its_oxygens_on_Hf": 0.17}}, "Si_O_Si_bridges": 37, "oxygens_on_one_Si": 22, "O_O_bonds": 0}, "structure_from_the_learned_potentials": {"cell_angstrom": [10.5, 10.5, 29.0], "elements": "Si O O Si O O O O O O O O O O Si O O O O Si O Si O Si O O O Si O O Si O Si Si O O O O O Si O O Si Si Si Si Si O O O O O O Si Si O O O Si Si Si Si O O O O O O Si Si O O O O Hf O O Hf Hf O O Hf O O O O O Hf Hf O O Hf Hf O O Hf O O O O O Hf O O O Hf Hf Hf O O Hf O O O Hf O O O O O O O O Hf O Hf Hf Hf Hf O O O O O O O O Hf Hf Hf Hf O O O O O Ce Ce Ti O O O O O Ce O Ti Ti O O O O Ce O O O Ti O", "tags": "100111110011010010000000101011011001100100010100000110010011110011111001221221222221111112221121211121212221121212221122112211212111221212221111111111111111111111111111", "positions_angstrom": [[4.666, 5.188, 9.533], [6.033, 1.217, 6.144], [3.886, 8.082, 8.46], [2.188, 2.188, 11.318], [1.019, 1.185, 11.762], [3.148, 8.496, 11.644], [10.113, 0.269, 9.782], [6.689, 1.742, 10.576], [4.447, 2.524, 7.87], [1.002, 2.716, 5.107], [3.506, 1.87, 12.154], [7.485, 5.534, 10.802], [8.086, 0.843, 7.83], [1.485, 7.996, 9.568], [3.244, 1.565, 8.4], [6.092, 9.52, 7.676], [1.682, 3.74, 11.406], [9.304, 9.105, 7.879], [6.905, 5.936, 5.872], [1.547, 9.244, 5.711], [5.449, 5.414, 8.123], [9.769, 4.477, 8.34], [0.288, 3.91, 7.239], [2.596, 6.413, 5.834], [4.276, 9.448, 13.959], [10.462, 9.365, 5.432], [7.77, 9.851, 10.01], [6.982, 0.121, 6.846], [4.53, 3.068, 14.261], [3.041, 5.055, 9.599], [2.14, 1.703, 5.722], [6.754, 1.819, 13.676], [6.158, 4.465, 16.534], [4.805, 9.402, 8.647], [7.857, 9.764, 5.778], [8.76, 3.467, 9.137], [0.867, 2.549, 16.673], [8.753, 5.523, 7.649], [1.642, 5.239, 5.236], [2.034, 1.445, 16.656], [5.622, 3.816, 5.971], [9.032, 7.354, 5.815], [8.516, 5.862, 6.085], [8.553, 1.062, 16.262], [4.952, 2.414, 6.32], [10.438, 0.046, 11.386], [9.152, 8.893, 6.243], [4.192, 6.049, 5.814], [2.104, 0.169, 5.17], [2.278, 7.878, 5.129], [9.487, 4.816, 5.224], [2.622, 1.945, 9.788], [8.568, 7.532, 15.518], [5.515, 5.344, 6.487], [2.284, 7.912, 8.211], [5.25, 9.732, 10.17], [2.138, 6.531, 7.389], [2.01, 1.713, 7.358], [8.853, 10.302, 8.882], [1.688, 7.99, 11.18], [1.614, 5.074, 10.468], [6.204, 6.219, 11.557], [3.814, 0.082, 8.238], [1.738, 9.137, 7.314], [0.308, 5.049, 9.492], [0.529, 9.045, 11.683], [5.023, 6.472, 10.475], [2.848, 1.17, 15.296], [6.561, 0.142, 10.751], [0.465, 4.179, 5.649], [3.65, 2.209, 5.372], [6.22, 7.641, 12.393], [7.372, 10.018, 23.826], [2.124, 3.006, 23.844], [7.75, 8.287, 19.777], [2.124, 10.011, 23.832], [4.567, 6.503, 23.893], [2.453, 8.225, 19.769], [5.996, 3.007, 22.352], [9.811, 3.01, 23.89], [7.371, 3.014, 23.82], [0.751, 10.012, 22.36], [9.813, 6.514, 23.884], [1.011, 3.152, 20.18], [6.277, 8.331, 15.511], [1.148, 8.065, 18.194], [6.316, 9.857, 20.262], [4.869, 2.939, 18.667], [7.764, 4.749, 19.771], [2.124, 6.514, 23.842], [4.567, 3.001, 23.888], [0.753, 3.013, 22.369], [2.426, 4.741, 19.802], [6.271, 3.09, 20.215], [10.136, 4.761, 22.075], [5.093, 9.844, 18.56], [2.16, 8.259, 21.88], [3.881, 8.099, 18.113], [9.078, 8.103, 18.101], [3.498, 2.906, 20.144], [7.408, 8.261, 21.875], [10.469, 9.794, 18.301], [10.135, 8.263, 22.069], [3.896, 4.724, 18.352], [2.163, 4.764, 21.887], [8.666, 8.262, 23.457], [3.416, 1.254, 23.465], [7.658, 1.352, 19.702], [3.57, 6.516, 20.035], [7.41, 4.769, 21.871], [2.153, 1.282, 19.798], [4.567, 10.004, 23.89], [6.297, 6.525, 20.085], [9.813, 10.012, 23.883], [8.663, 1.262, 23.454], [7.407, 1.262, 21.869], [8.853, 6.524, 20.096], [5.344, 5.9, 16.382], [10.135, 1.265, 22.07], [4.88, 1.255, 22.069], [1.895, 7.55, 15.096], [9.109, 1.84, 14.953], [4.885, 4.758, 22.078], [3.416, 8.253, 23.466], [8.815, 2.998, 19.931], [4.984, 6.427, 18.496], [8.663, 4.761, 23.457], [10.327, 3.161, 18.323], [5.997, 10.007, 22.358], [1.042, 9.819, 20.21], [8.753, 10.134, 19.558], [1.1, 4.882, 18.268], [2.16, 1.266, 21.881], [4.884, 8.255, 22.075], [9.368, 10.156, 16.576], [7.373, 6.513, 23.836], [9.143, 0.41, 12.308], [0.754, 6.512, 22.366], [6.002, 6.508, 22.363], [3.419, 4.755, 23.47], [10.302, 6.459, 18.636], [6.538, 8.35, 18.108], [5.424, 3.024, 16.624], [3.082, 1.808, 17.936], [7.14, 0.275, 16.005], [6.443, 4.638, 18.186], [5.249, 3.047, 12.445], [2.907, 8.832, 15.861], [4.805, 8.998, 12.357], [9.092, 4.867, 18.173], [5.47, 3.947, 10.239], [5.979, 1.188, 18.53], [4.531, 10.194, 16.688], [5.859, 5.237, 12.82], [5.049, 1.138, 15.16], [3.497, 10.099, 19.749], [7.791, 8.801, 16.469], [8.462, 1.858, 13.235], [1.517, 6.377, 11.463], [7.325, 4.627, 15.462], [8.564, 1.953, 17.631], [6.116, 10.335, 12.274], [6.827, 6.579, 14.602], [0.367, 1.233, 18.845], [1.55, 10.399, 17.042], [1.038, 6.527, 20.262], [7.536, 3.668, 10.447], [8.33, 3.284, 12.036]]}, "structure_after_r2SCAN": {"cell_angstrom": [10.5, 10.5, 29.0], "elements": "Si O O Si O O O O O O O O O O Si O O O O Si O Si O Si O O O Si O O Si O Si Si O O O O O Si O O Si Si Si Si Si O O O O O O Si Si O O O Si Si Si Si O O O O O O Si Si O O O O Hf O O Hf Hf O O Hf O O O O O Hf Hf O O Hf Hf O O Hf O O O O O Hf O O O Hf Hf Hf O O Hf O O O Hf O O O O O O O O Hf O Hf Hf Hf Hf O O O O O O O O Hf Hf Hf Hf O O O O O Ce Ce Ti O O O O O Ce O Ti Ti O O O O Ce O O O Ti O", "tags": "100111110011010010000000101011011001100100010100000110010011110011111001221221222221111112221121211121212221121212221122112211212111221212221111111111111111111111111111", "positions_angstrom": [[4.753, 5.095, 9.574], [6.033, 1.217, 6.144], [3.886, 8.082, 8.46], [2.171, 2.23, 11.308], [1.078, 1.142, 11.773], [3.212, 8.406, 11.781], [10.107, 0.234, 9.82], [6.622, 1.602, 10.686], [4.447, 2.524, 7.87], [1.002, 2.716, 5.107], [3.483, 2.115, 12.203], [7.572, 5.379, 11.041], [8.086, 0.843, 7.83], [1.559, 8.017, 9.608], [3.244, 1.565, 8.4], [6.092, 9.52, 7.676], [1.524, 3.715, 11.318], [9.304, 9.105, 7.879], [6.905, 5.936, 5.872], [1.547, 9.244, 5.711], [5.449, 5.414, 8.123], [9.769, 4.477, 8.34], [0.288, 3.91, 7.239], [2.596, 6.413, 5.834], [4.523, 9.094, 14.194], [10.462, 9.365, 5.432], [7.778, 9.792, 10.022], [6.982, 0.121, 6.846], [4.766, 2.46, 14.488], [3.114, 4.981, 9.642], [2.14, 1.703, 5.722], [6.965, 1.359, 13.867], [6.39, 3.907, 16.809], [4.805, 9.402, 8.647], [7.857, 9.764, 5.778], [8.814, 3.475, 9.222], [1.113, 1.888, 16.991], [8.753, 5.523, 7.649], [1.642, 5.239, 5.236], [2.309, 0.816, 16.984], [5.622, 3.816, 5.971], [9.032, 7.354, 5.815], [8.516, 5.862, 6.085], [8.842, 0.473, 16.518], [4.952, 2.414, 6.32], [10.504, -0.01, 11.405], [9.152, 8.893, 6.243], [4.192, 6.049, 5.814], [2.104, 0.169, 5.17], [2.278, 7.878, 5.129], [9.487, 4.816, 5.224], [2.663, 1.905, 9.814], [8.679, 6.987, 15.742], [5.515, 5.344, 6.487], [2.284, 7.912, 8.211], [5.252, 9.652, 10.166], [2.138, 6.531, 7.389], [2.01, 1.713, 7.358], [8.847, 10.287, 8.895], [1.765, 7.948, 11.216], [1.631, 5.064, 10.42], [6.225, 5.986, 11.737], [3.814, 0.082, 8.238], [1.738, 9.137, 7.314], [0.342, 5.129, 9.425], [0.612, 9.004, 11.719], [5.119, 6.327, 10.599], [3.116, 0.576, 15.616], [6.538, 0.001, 10.79], [0.465, 4.179, 5.649], [3.65, 2.209, 5.372], [6.262, 7.362, 12.638], [7.697, 9.371, 24.155], [2.449, 2.36, 24.173], [8.049, 7.652, 20.089], [2.449, 9.365, 24.161], [4.893, 5.857, 24.222], [2.746, 7.604, 20.086], [6.322, 2.36, 22.681], [10.137, 2.364, 24.219], [7.697, 2.368, 24.149], [1.076, 9.366, 22.689], [10.138, 5.867, 24.213], [1.318, 2.508, 20.508], [6.377, 7.783, 15.843], [1.433, 7.423, 18.528], [6.613, 9.205, 20.581], [5.159, 2.304, 18.992], [8.057, 4.117, 20.078], [2.449, 5.867, 24.171], [4.893, 2.355, 24.217], [1.079, 2.366, 22.698], [2.725, 4.1, 20.133], [6.576, 2.49, 20.522], [10.462, 4.115, 22.403], [5.381, 9.231, 18.869], [2.485, 7.613, 22.209], [4.186, 7.497, 18.449], [9.363, 7.466, 18.396], [3.811, 2.252, 20.476], [7.734, 7.614, 22.204], [10.754, 9.16, 18.591], [10.46, 7.616, 22.397], [4.208, 4.092, 18.712], [2.488, 4.118, 22.216], [8.992, 7.615, 23.786], [3.741, 0.608, 23.794], [7.967, 0.718, 20.02], [3.869, 5.893, 20.358], [7.735, 4.123, 22.2], [2.444, 0.638, 20.125], [4.892, 9.358, 24.219], [6.605, 5.891, 20.402], [10.138, 9.365, 24.212], [8.988, 0.615, 23.783], [7.732, 0.616, 22.197], [9.157, 5.891, 20.419], [5.538, 5.321, 16.704], [10.461, 0.618, 22.399], [5.205, 0.608, 22.398], [2.4, 6.94, 15.273], [9.3, 1.296, 15.199], [5.211, 4.111, 22.406], [3.741, 7.607, 23.795], [9.11, 2.358, 20.25], [5.267, 5.81, 18.834], [8.989, 4.115, 23.786], [10.619, 2.517, 18.644], [6.323, 9.361, 22.687], [1.34, 9.176, 20.531], [9.048, 9.498, 19.871], [1.401, 4.239, 18.602], [2.485, 0.62, 22.209], [5.209, 7.609, 22.404], [9.64, 9.556, 16.868], [7.698, 5.866, 24.165], [9.23, 0.277, 12.38], [1.079, 5.866, 22.694], [6.328, 5.861, 22.692], [3.744, 4.108, 23.799], [10.601, 5.822, 18.967], [6.833, 7.742, 18.406], [5.674, 2.454, 16.92], [3.341, 1.21, 18.262], [7.428, -0.334, 16.257], [6.758, 4.067, 18.444], [5.437, 2.698, 12.636], [3.264, 8.269, 16.123], [4.894, 8.73, 12.536], [9.389, 4.225, 18.504], [5.599, 3.86, 10.269], [6.292, 0.571, 18.858], [4.837, 9.679, 17.026], [5.839, 4.941, 12.949], [5.318, 0.631, 15.435], [3.791, 9.485, 20.064], [8.003, 8.237, 16.764], [8.63, 1.616, 13.474], [1.574, 6.339, 11.452], [7.447, 4.096, 15.622], [8.846, 1.332, 17.914], [6.109, 10.118, 12.315], [6.874, 6.098, 14.846], [0.642, 0.59, 19.19], [1.847, 9.766, 17.377], [1.346, 5.878, 20.59], [7.592, 3.559, 10.569], [8.223, 3.033, 12.227]]}, "run_times": ["melt and quench of 2 cells with the learned potential PET-MAD, 64 runs (168 atoms): 2,435 to 5,540 s each on 4 vCPUs (AMD EPYC, Intel Xeon).", "r²SCAN relaxation, 128 runs (168 atoms): 388 to 6,854 s each on 16 vCPUs (AMD EPYC, Intel Xeon).", "HSE06 single point, 3 runs (168 atoms): 588 to 840 s each on 16 vCPUs (AMD EPYC)."]}